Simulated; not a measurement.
{"formula": "Zr4GaC2", "space_group": "Cmcm", "property": "phonon spectrum", "method": {"name": "harmonic phonons by finite displacements in r²SCAN", "program": "The DFT code for the forces and phonopy 4.13 for the interpolation, with our own scripts for the force constants and sums", "known_error": "In our tests on crystals that r²SCAN makes metals without moments, the entropy at 298 K was typically 2% from the measured one and at worst 13% too low (13 crystals), the highest optical frequency at Γ, without any longitudinal shift, typically 4% and at worst 14% (14), and the zone's boundary wasn't tested."}, "notes": ["The force constants are from frozen waves at 14 distinct wavevectors, on a superlattice that is at least 13 Å across.", "The electrons are smeared by 0.15 eV, which weakens any anomaly that comes from the Fermi surface.", "The sums over the modes are given whether or not the crystal survives to each temperature, and leave out anharmonicity, thermal expansion and the electrons' part.", "The k-points can move a metal's low modes far: in our tests a denser mesh raised one by half in one metal, and made a large imaginary one real in another.", "An instability that the Fermi surface causes between the calculated wavevectors could be missed, as could a weak one to a uniform strain.", "The Debye temperature is that of a Debye spectrum with the same mean frequency, and can lie far from the usual one, which rests on the sound waves.", "The dispersion's lines are in the reciprocal axes of the conventional cell, and run from Γ up to the wave that doubles the primitive cell. A point with * is interpolated, which is least sure for the lowest branches, and can make a real mode imaginary.", "Wavevectors q are in the reciprocal axes of the conventional cell. After ≡ comes the shortest equivalent one."], "values": {"has_imaginary_modes": false, "highest_frequency_cm-1": 558, "optical_frequencies_at_gamma_cm-1": [77, 102, 114, 115, 129, 133, 145, 151, 155, 158, 159, 176, 177, 178, 195, 198, 200, 202, 210, 211, 216, 218, 241, 249, 252, 266, 283, 460, 467, 483, 490, 492, 496, 496, 509, 516, 528, 546, 558], "frequencies_at_zone_boundary_cm-1": {"q = (0, 0, 1/2)": [49, 49, 58, 58, 83, 83, 122, 122, 143, 143, 161, 161, 164, 164, 172, 172, 181, 181, 202, 202, 206, 206, 213, 213, 231, 231, 251, 251, 276, 276, 464, 464, 491, 491, 492, 492, 496, 496, 526, 526, 553, 553], "q = (1, 0, 1/2) ≡ (0, 1, 1/2)": [73, 73, 121, 121, 123, 123, 124, 124, 129, 129, 149, 149, 152, 152, 166, 166, 179, 179, 186, 186, 200, 200, 216, 216, 224, 224, 244, 244, 269, 269, 420, 420, 484, 484, 491, 491, 497, 497, 527, 527, 531, 531], "q = (1, 0, 0) ≡ (0, 1, 0)": [79, 87, 106, 108, 117, 124, 125, 133, 134, 135, 136, 146, 155, 165, 168, 168, 169, 171, 187, 195, 198, 204, 215, 216, 216, 229, 238, 251, 263, 274, 413, 429, 484, 485, 491, 497, 499, 499, 517, 519, 523, 543], "q = (1/2, 1/2, 0)": [95, 115, 128, 129, 134, 138, 147, 152, 162, 165, 165, 171, 172, 184, 187, 187, 194, 194, 199, 200, 209, 220, 220, 225, 234, 245, 253, 253, 266, 271, 456, 470, 471, 489, 491, 502, 511, 518, 521, 525, 536, 540], "q = (1/2, 1/2, 1/2)": [105, 105, 126, 126, 138, 138, 149, 149, 166, 166, 169, 169, 180, 180, 188, 188, 193, 193, 196, 196, 218, 218, 223, 223, 233, 233, 259, 259, 267, 267, 463, 463, 482, 482, 490, 490, 514, 514, 528, 528, 538, 538]}, "dispersion_cm-1": {"(ζ, 0, 0)": {"ζ = 0": [0, 0, 0, 77, 102, 114, 115, 129, 133, 145, 151, 155, 158, 159, 176, 177, 178, 195, 198, 200, 202, 210, 211, 216, 218, 241, 249, 252, 266, 283, 460, 467, 483, 490, 492, 496, 496, 509, 516, 528, 546, 558], "ζ = 1/2": [114, 115, 118, 120, 134, 139, 149, 149, 157, 168, 169, 178, 180, 180, 181, 189, 193, 194, 203, 203, 208, 214, 220, 221, 234, 247, 252, 254, 261, 274, 459, 469, 469, 489, 492, 502, 510, 519, 519, 528, 533, 540], "ζ = 1": [79, 87, 106, 108, 117, 124, 125, 133, 134, 135, 136, 146, 155, 165, 168, 168, 169, 171, 187, 195, 198, 204, 215, 216, 216, 229, 238, 251, 263, 274, 413, 429, 484, 485, 491, 497, 499, 499, 517, 519, 523, 543]}, "(0, ζ, 0)": {"ζ = 0": [0, 0, 0, 77, 102, 114, 115, 129, 133, 145, 151, 155, 158, 159, 176, 177, 178, 195, 198, 200, 202, 210, 211, 216, 218, 241, 249, 252, 266, 283, 460, 467, 483, 490, 492, 496, 496, 509, 516, 528, 546, 558], "ζ = 1/2": [52, 66, 85, 88, 101, 113, 123, 125, 129, 145, 150, 152, 159, 163, 165, 170, 174, 189, 191, 200, 203, 205, 216, 218, 225, 236, 241, 243, 266, 279, 439, 448, 487, 487, 487, 497, 498, 505, 519, 526, 532, 551], "ζ = 1": [79, 87, 106, 108, 117, 124, 125, 133, 134, 135, 136, 146, 155, 165, 168, 168, 169, 171, 187, 195, 198, 204, 215, 216, 216, 229, 238, 251, 263, 274, 413, 429, 484, 485, 491, 497, 499, 499, 517, 519, 523, 543]}, "(0, 0, ζ)": {"ζ = 0": [0, 0, 0, 77, 102, 114, 115, 129, 133, 145, 151, 155, 158, 159, 176, 177, 178, 195, 198, 200, 202, 210, 211, 216, 218, 241, 249, 252, 266, 283, 460, 467, 483, 490, 492, 496, 496, 509, 516, 528, 546, 558], "ζ = 1/4*": [26, 30, 44, 69, 84, 114, 118, 128, 129, 150, 153, 158, 160, 167, 172, 175, 175, 193, 199, 201, 202, 209, 211, 215, 223, 239, 249, 252, 270, 281, 461, 466, 485, 491, 492, 496, 496, 501, 522, 527, 548, 556], "ζ = 1/2": [49, 49, 58, 58, 83, 83, 122, 122, 143, 143, 161, 161, 164, 164, 172, 172, 181, 181, 202, 202, 206, 206, 213, 213, 231, 231, 251, 251, 276, 276, 464, 464, 491, 491, 492, 492, 496, 496, 526, 526, 553, 553]}}, "density_of_states": {"bin_width_cm-1": 40, "percent_of_modes": [0, 2, 8, 16, 20, 15, 10, 0, 0, 0, 1, 5, 14, 9]}, "mean_frequency_cm-1": 271, "mean_frequency_by_element_cm-1": {"Zr": 186, "Ga": 169, "C": 490}, "debye_temperature_of_the_mean_frequency_K": 519, "widest_gap_cm-1": 130, "branch_groups": [{"branches": 30, "range_cm-1": [0, 283], "kinetic_energy_percent": {"Zr": 79, "Ga": 20}}, {"branches": 12, "range_cm-1": [413, 558], "kinetic_energy_percent": {"C": 97}}], "zero_point_energy_meV_per_atom": 50.4, "vibrational_free_energy_meV_per_atom": {"50 K": 50, "100 K": 48, "200 K": 36, "298 K": 16, "600 K": -88, "1000 K": -282}, "vibrational_entropy_J_per_K_mol_atoms": {"50 K": 1.3, "100 K": 6.2, "200 K": 16.4, "298 K": 24.2, "600 K": 40.2, "1000 K": 52.5}, "isochoric_heat_capacity_J_per_K_mol_atoms": {"50 K": 3.7, "100 K": 10.9, "200 K": 18.1, "298 K": 21.2, "600 K": 23.9, "1000 K": 24.5}, "isochoric_specific_heat_at_298_K_J_per_g_K": 0.323, "mean_on_site_force_constant_N_per_m": {"Zr": 208, "Ga": 130, "C": 173}, "rms_displacement_along_one_axis_at_298_K_Å": {"Zr": 0.06, "Ga": 0.074, "C": 0.068}, "rms_displacement_along_one_axis_at_0_K_Å": {"Zr": 0.033, "Ga": 0.04, "C": 0.055}, "rms_displacement_by_axis_at_298_K_Å": {"Zr": {"a": 0.059, "b": 0.06, "c": 0.06}, "Ga": {"a": 0.072, "b": 0.071, "c": 0.077}, "C": {"a": 0.066, "b": 0.069, "c": 0.069}}}, "structure": {"cell": {"a": 3.424, "b": 11.355, "c": 11.876}, "sites": [["Zr", "4a", 0, 0, 0], ["Zr", "4c", 0, 0.4239, 0.25], ["Zr", "8f", 0, 0.2621, 0.6068], ["Ga", "4c", 0, 0.1102, 0.25], ["C", "8f", 0, 0.3637, 0.0601]], "relaxed_in": "r²SCAN", "starting_structure": "a calculated one from the Alexandria database"}, "ground_state": {"method": "r²SCAN", "program": "dft", "energy_above_hull_meV_per_atom": 30, "magnetic_order": "none"}, "notes_on_the_results": {"notes": ["The zone's boundary is listed only where a wave doubles the cell. The softest mode there has 78% of its kinetic energy on Zr and 17% on Ga, and moves the atoms mostly along b."]}, "run_times": {"this_property": ["r²SCAN single point, 135 runs: from 34 s (14 atoms, 512 k-points) to 11 min (56 atoms, 128 k-points) on 16 vCPUs, summing to 8.8 h.", "phonopy, phonon spectrum and thermal properties from given force constants (14 atoms): 2 s on 4 vCPUs (AMD EPYC).", "phonopy, phonon density of states from given force constants (14 atoms): 2 s on 4 vCPUs (AMD EPYC).", "phonopy, phonon dispersion from given force constants (14 atoms): 2 s on 4 vCPUs (AMD EPYC).", "Together these used 140 vCPU-hours."]}}